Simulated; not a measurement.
{"property": "migration barrier of a dopant or an impurity", "host": "InP", "host_structure": "zinc-blende", "guest": "Mg", "defect": "interstitial Mg", "charge": 2, "unpaired_electrons": 0, "choice_of_charge": "Only this charge was tried. It needn't be the stable one at a given Fermi level.", "definition": "The highest point of the lowest path that was found on which the guest can travel without end in at least one direction, counted from the defect's lowest form (a form is a relaxed local minimum), at a fixed charge and spin. As for diffusion in equilibrium, the path needn't pass through that form, though a guest that starts there has to get out of it first. The guest may take a host atom's site while that atom stays beside it (within 3.3 Å for the lowest form, unless the path has a lower one, and about 4.7 Å on the way, or 0.3 Å more in the larger cell). It leaves out the energy to form the defect, and any trapping at others.", "method": "Plane-wave PAW DFT in our DFT code, on the host's r²SCAN lattice, with the supercell fixed and all atoms free. Forms were relaxed from many starts and joined by climbing-image elastic bands, in r²SCAN at 420 eV, in 64 sites with 2×2×2 k-points. The search then went on from its low forms and hops in 216 sites with one mean-value k-point. In all it took 39 relaxations and 10 bands in r²SCAN. r²SCAN's barrier is from single points on the deciding structures, at 520 eV with 2×2×2 k-points. HSE06's adds to each of those the change from r²SCAN to HSE06 in the 64-site cell, where both relaxed the forms and the bands. HSE06 had no search of its own. The barrier has no spin polarisation. Single points at 420 eV, with the searches' k-points, then tested the lowest form and the highest saddle against r²SCAN's triplet and, if that lay under 2.5 eV above, against a start with opposite spins. Warnings about magnetism can come from those. A charged cell has a uniform background, and no correction, which would nearly cancel in a barrier. There is no zero-point, thermal, spin–orbit or added dispersion term.", "known_errors": "Against measured barriers of interstitials, r²SCAN missed 13 in covalent semiconductors, mostly silicon, by 0.11 eV on average (at worst 0.75 too low); 5 of H, Li and He in TiO₂, SnO₂ and In₂O₃ by 0.42 eV on average (at worst 1.15 too low); and 10 loosely measured ones, most in nitrides, by 0.43 eV on average (at worst 1.15 too low). HSE06 did about as well. None was of a halogen or in HfO₂, ZrO₂ or Al₂O₃, and a measured barrier can include trapping or be along a harder direction. The search can miss a lower form or path. A second one, with other random starts and twice the effort, moved 3 of 97 barriers by over 0.1 eV. VASP, on the same structures, came within 0.02 eV of 18 r²SCAN barriers of closed-shell defects in hosts with a gap, on average, and 0.11 at worst.", "migration_barrier_eV": {"r2SCAN": 1.01, "HSE06": 1.02}, "r2SCAN_barrier_is_for_travel": "in all three dimensions", "directions": {"about": "These are r²SCAN's as relaxed, and those by extent count from form A. Directions and planes are in the conventional cell, and stand for their equivalents, which together may span more dimensions than one path does. All but the lowest had a lighter search, and so are upper bounds.", "r2SCAN_barriers_by_extent_of_travel_eV": {"in all three dimensions": 1.01}}, "path": {"about": "Structures and energies here are r²SCAN's as relaxed, before the final single points, and energies count from form A. A letter stands for all of a form's copies by symmetry, and a hop may be taken either way. Up to five of the lowest forms are listed, with those on the path. Other atoms than those named may lie well off their sites.", "forms": {"A": {"r2SCAN_energy_eV": 0.0, "is": "Mg between the sites. Nearest to the guest are 4 P at 2.54 Å and 6 In at 3.11 Å."}, "B": {"r2SCAN_energy_eV": 0.71, "is": "Mg between the sites. Nearest to the guest are 4 In at 2.84 to 2.85 Å and 6 P at 2.88 Å."}}, "hops": [{"hop": 1, "between": ["A", "B"], "largest_moves": "Mg by 2.6 Å", "r2SCAN_energies_along_it_eV": [0.0, 0.25, 0.77, 1.01, 0.86, 0.71], "is_the_highest": true}], "a_sequence_of_hops_that_repeats": [1, 1], "at_the_highest_saddle": "Nearest to the guest are 3 P at 2.49 Å and 3 In at 2.79 Å."}, "r2SCAN_as_relaxed_by_sites_in_the_supercell_eV": {"64": 1.0, "216": 1.01, "64, for the larger cell's form and saddle": 1.0}, "structures": {"about": "The cells are the host's r²SCAN ones. The atoms are those within 4.5 Å of the guest, in Å from it, as r²SCAN relaxed them. The saddle needn't lie beside the lowest form.", "space_group": "F-43m (216)", "conventional_cell_ang": [[5.907, 0.0, 0.0], [0.0, 5.907, 0.0], [0.0, 0.0, 5.907]], "supercell_ang": [[0.0, -17.722, 0.0], [-17.722, 0.0, 0.0], [0.0, 0.0, -17.722]], "lowest_form": ["Mg 0.00 0.00 0.00", "P -1.47 -1.46 1.46", "P 1.47 1.47 1.47", "P -1.46 1.47 -1.47", "P 1.47 -1.47 -1.47", "In 3.11 -0.01 0.00", "In 0.00 0.00 3.11", "In -3.11 0.00 -0.01", "In 0.00 -3.11 0.00", "In 0.00 0.00 -3.11", "In 0.01 3.11 0.00"], "highest_saddle": ["Mg 0.00 0.00 0.00", "P 0.62 0.62 2.33", "P 0.62 -2.33 -0.62", "P -2.33 0.62 -0.62", "In -1.00 2.40 1.00", "In -1.00 -1.00 -2.40", "In 2.40 -1.00 1.00", "In 2.08 2.08 -2.08", "P 3.57 0.60 -0.60", "P 0.60 3.58 -0.60", "P 0.60 0.60 -3.58", "In -0.88 -0.88 3.83", "In -0.88 -3.83 0.88", "In -3.84 -0.88 0.88", "P -2.34 -2.34 2.34"]}, "warnings_in_any_run_including_those_set_aside": {"cutoff_below_recommended": "The cutoff of 420 eV is below the recommended 500 eV.", "neb_end_point": "The first end point is at least 0.712 eV higher than another geometry on the same side of the energy maximum, so the barrier from this end point is underestimated.", "lost_moment": "An atom or the cell lost its initial magnetic moment."}, "run_times": ["a first look at one charge, with several r²SCAN relaxations side by side, in our DFT code (65 atoms): 484 s on 16 vCPUs (AMD EPYC).", "a stretch of the search, which is many r²SCAN relaxations and elastic bands, in our DFT code (65 atoms): 2,423 s on 16 vCPUs (AMD EPYC).", "r²SCAN single point, in our DFT code, 2 runs (65 atoms): 53 to 62 s each on 16 vCPUs (AMD EPYC).", "a stretch of the search, which is many r²SCAN relaxations and elastic bands, in our DFT code (217 atoms): 986 s on 32 vCPUs (AMD EPYC).", "r²SCAN single point, at the higher cutoff and on the finer mesh, in our DFT code, 2 runs (217 atoms): 317 to 441 s each on 16 vCPUs (AMD EPYC).", "relaxations in r²SCAN and then in HSE06, in our DFT code (65 atoms): 214 s on 16 vCPUs (AMD EPYC).", "elastic bands in r²SCAN and then in HSE06, with their ends' relaxations, in our DFT code (65 atoms): 687 s on 16 vCPUs (AMD EPYC).", "HSE06 single point, in our DFT code (65 atoms): 298 s on 16 vCPUs (Intel Xeon).", "r²SCAN single points that test a closed shell against spin-polarised states, in our DFT code (217 atoms): 512 s on 32 vCPUs (AMD EPYC).", "r²SCAN and HSE06 single points that test a closed shell against spin-polarised states, in our DFT code, 2 runs (65 atoms): 1,230 to 1,250 s each on 16 vCPUs (AMD EPYC)."]}